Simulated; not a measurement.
{"material": "TiSi2", "structure_type": "C49", "space_group": "Cmcm (63)", "method": "Plane-wave PAW DFT, on a perfect, fully ordered crystal. r²SCAN, PBEsol and RPBE each relaxed it at 0 K within its space group, and searched its primitive cell for a lower electronic or magnetic state. Each keeps its own lattice. The main method is r²SCAN, whose lattice and moments any further method takes, with no such search. Spin–orbit coupling is left out unless it's named. Each film or square line is a flawless single crystal at 295 K, with the bulk's bands, and with walls that are assumed to scatter every electron diffusely. Grain boundaries, liners, surface states and confinement are left out, so the narrowest widths only show that model's limit. It's solved in the relaxation-time approximation, in which each state takes the transport time of the nearest patch of the Fermi surface in the bulk's full Boltzmann solution for scattering by phonons. A mean is over 192 evenly spread orientations, as for long grains in series.", "lab_check": "This model passed its lab check on elemental metals' films. With diffuse faces the main method differed from 16 measured rises in resistivity of thin single-crystal films, of 6 elemental metals and nearly all from one laboratory, by 39% on average (12 too low), where our limit for passing is 50%, and gave about half of the one magnet's. It differed from 12 less certain values by a factor of 1.5 on average. An earlier study of this model missed a stricter limit on more films. Lines are unchecked. No compound has a firm check.", "conventional_cell_by_method": {"r²SCAN": {"a_A": 3.527, "b_A": 13.5142, "c_A": 3.565}, "PBEsol": {"a_A": 3.5151, "b_A": 13.3481, "c_A": 3.5569}, "RPBE": {"a_A": 3.5697, "b_A": 13.6729, "c_A": 3.5987}}, "primitive_cell_in_r²SCAN": {"vectors_A": [[1.7635, -6.7571, 0.0], [1.7635, 6.7571, 0.0], [0.0, 0.0, 3.565]], "fractional_sites": [["Ti", 0.8968, 0.1032, 0.75], ["Ti", 0.1032, 0.8968, 0.25], ["Si", 0.5583, 0.4417, 0.75], ["Si", 0.4417, 0.5583, 0.25], ["Si", 0.2497, 0.7503, 0.75], ["Si", 0.7503, 0.2497, 0.25]]}, "largest_difference_from_a_fuller_solution_on_the_Cartesian_axes_at_5_to_20_nm_percent": {"r²SCAN": 0.9, "PBEsol": 0.8, "RPBE": 0.8}, "widths_nm": [2, 3, 4, 5, 7, 10, 15, 20, 30, 50], "mean_resistivity_uohm_cm": {"r²SCAN": {"bulk": 21.2, "film": [80.2, 62.9, 53.6, 47.8, 40.7, 35.1, 30.5, 28.1, 25.6, 23.7], "line": [158.0, 113.0, 90.8, 77.1, 61.2, 49.1, 39.6, 34.8, 30.0, 26.3]}, "PBEsol": {"bulk": 19.2, "film": [74.0, 57.9, 49.3, 43.9, 37.3, 32.1, 27.8, 25.6, 23.4, 21.6], "line": [147.0, 105.0, 84.1, 71.3, 56.5, 45.2, 36.3, 31.9, 27.4, 23.9]}, "RPBE": {"bulk": 22.7, "film": [82.8, 65.1, 55.6, 49.6, 42.4, 36.7, 32.0, 29.6, 27.2, 25.2], "line": [161.0, 116.0, 93.0, 79.1, 63.1, 50.8, 41.2, 36.3, 31.5, 27.8]}}, "least_and_most_of_the_orientations_tried_in_r²SCAN_uohm_cm": {"film": {"5 nm": [22.3, 85.5], "10 nm": [18.4, 62.9], "20 nm": [15.8, 50.2]}, "line": {"5 nm": [41.7, 136.0], "10 nm": [27.5, 86.8], "20 nm": [20.0, 61.4]}}, "by_top_face_in_r²SCAN_uohm_cm": {"(001), with the current along [100]": {"film": {"5 nm": 30.9, "10 nm": 23.1, "20 nm": 18.5}, "line": {"5 nm": 41.7, "10 nm": 27.9, "20 nm": 20.7}}, "(001), with the current at right angles to [100]": {"film": {"5 nm": 84.6, "10 nm": 62.9, "20 nm": 50.2}, "line": {"5 nm": 136.0, "10 nm": 86.5, "20 nm": 61.2}}, "(100), with the current along [001]": {"film": {"5 nm": 28.5, "10 nm": 21.3, "20 nm": 17.2}, "line": {"5 nm": 42.3, "10 nm": 27.5, "20 nm": 20.0}}, "(100), with the current at right angles to [001]": {"film": {"5 nm": 79.6, "10 nm": 59.1, "20 nm": 47.8}, "line": {"5 nm": 136.0, "10 nm": 86.5, "20 nm": 61.2}}, "(010), with the current along [100]": {"film": {"5 nm": 22.3, "10 nm": 18.4, "20 nm": 16.1}, "line": {"5 nm": 41.7, "10 nm": 27.9, "20 nm": 20.7}}, "(010), with the current at right angles to [100]": {"film": {"5 nm": 24.6, "10 nm": 18.9, "20 nm": 15.8}, "line": {"5 nm": 42.3, "10 nm": 27.5, "20 nm": 20.0}}, "(110), with the current along [001]": {"film": {"5 nm": 28.5, "10 nm": 21.2, "20 nm": 17.1}, "line": {"5 nm": 42.4, "10 nm": 27.6, "20 nm": 20.1}}, "(110), with the current at right angles to [001]": {"film": {"5 nm": 75.8, "10 nm": 56.6, "20 nm": 46.0}, "line": {"5 nm": 129.0, "10 nm": 82.9, "20 nm": 58.8}}, "(101), with the current along [10-1]": {"film": {"5 nm": 35.0, "10 nm": 24.5, "20 nm": 18.8}, "line": {"5 nm": 46.8, "10 nm": 29.9, "20 nm": 21.3}}, "(101), with the current at right angles to [10-1]": {"film": {"5 nm": 85.5, "10 nm": 62.2, "20 nm": 49.4}, "line": {"5 nm": 136.0, "10 nm": 86.8, "20 nm": 61.4}}, "(011), with the current along [100]": {"film": {"5 nm": 31.2, "10 nm": 23.0, "20 nm": 18.4}, "line": {"5 nm": 42.0, "10 nm": 28.1, "20 nm": 20.9}}, "(011), with the current at right angles to [100]": {"film": {"5 nm": 83.2, "10 nm": 60.8, "20 nm": 48.1}, "line": {"5 nm": 130.0, "10 nm": 82.7, "20 nm": 58.5}}, "(111), with the current along [10-1]": {"film": {"5 nm": 34.7, "10 nm": 24.4, "20 nm": 18.8}, "line": {"5 nm": 46.9, "10 nm": 30.0, "20 nm": 21.4}}, "(111), with the current at right angles to [10-1]": {"film": {"5 nm": 83.1, "10 nm": 60.7, "20 nm": 48.3}, "line": {"5 nm": 133.0, "10 nm": 84.8, "20 nm": 60.1}}}, "mean_resistivity_of_a_10_nm_line": {"range_across_methods_as_percent_of_their_mean": 12.0, "over_copper's_in_the_same_functional": {"r²SCAN": 6.05, "PBEsol": 5.63, "RPBE": 5.86}}, "mean_resistivity_of_a_5_nm_line": {"range_across_methods_as_percent_of_their_mean": 10.0, "over_copper's_in_the_same_functional": {"r²SCAN": 5.31, "PBEsol": 4.97, "RPBE": 5.13}}, "run_times": ["r²SCAN relaxation of the crystal, with a search for lower electronic states, in the DFT code (6 atoms): 120 s on 16 vCPUs (AMD EPYC).", "PBEsol relaxation of the crystal, with a search for lower electronic states, in the DFT code (6 atoms): 53 s on 32 vCPUs (AMD EPYC).", "RPBE relaxation of the crystal, with a search for lower electronic states, in the DFT code (6 atoms): 75 s on 32 vCPUs (AMD EPYC).", "r²SCAN phonons and phonon-limited resistivity, in the DFT code (6 atoms): 1,108 s on 32 vCPUs (AMD EPYC).", "PBEsol phonons and phonon-limited resistivity, in the DFT code (6 atoms): 525 s on 32 vCPUs (AMD EPYC).", "RPBE phonons and phonon-limited resistivity, in the DFT code (6 atoms): 534 s on 32 vCPUs (AMD EPYC)."]}